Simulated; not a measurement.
{"formula": "MoMnP", "space_group": "P-62m", "property": "magnetic ground state among collinear orders", "method": {"name": "r²SCAN", "program": "dft", "known_error": "On metals of V to Ni other than oxides and halides in our tests, it told rightly whether a magnet has a net moment or is an antiferromagnet in 82 of 96, made strong magnets' net moments 14% too large on average, and gave moments to 13 of 22 that have no magnetic order. Its competing phases and elements may have used any of our builds. Put on one zero, their energies agreed within 0.13 meV per atom in nine of ten, but about one magnetic run in fifty ended in another state."}, "notes": ["The moments are spins alone, and a site's is that within a sphere whose radius is about 0.4 of its atom's shortest bond.", "A label such as P1 counts that element's sites, in the structure's order.", "Plain r²SCAN's moments in the antiferromagnetic metals that we tested were about right where the measured ones are large, but 1 to 2 μB too high where those are about 2 μB or less. Plain r²SCAN also gives moments, small or large, to many metals that have no magnetic order."], "caution": "Some of these results are doubtful; see the notes after them.", "structure": {"cell": {"a": 6.039, "c": 3.64}, "sites": [["Mo", "3f", 0.4093, 0, 0], ["Mn", "3g", 0.7515, 0, 0.5], ["P", "1a", 0, 0, 0], ["P", "2d", "1/3", "2/3", 0.5]], "relaxed_in": "r²SCAN", "starting_structure": "a calculated one from the Alexandria database"}, "values": {"magnetic_order": "antiferromagnetic", "kind_of_order_is_decided_in_this_method": true, "net_moment_μB_per_formula_unit": 0.0, "site_moments_μB": {"Mo": [0.25, -0.25], "Mn": [2.53, -2.53, 2.48, -2.48], "P1": [0.05, -0.05]}, "list_of_orders": [{"order": "the ground state's order (spins opposed in none of the Mn–Mn pairs at 2.55 Å and 2/3 at 3.98 Å)", "energy_meV_per_magnetic_atom": -101}, {"order": "spins opposed in 2/3 of the Mn–Mn pairs at 2.55 Å, 2/3 at 3.98 Å and none at 5.98 Å", "energy_meV_per_magnetic_atom": -31}, {"order": "spins opposed in 2/3 of the Mn–Mn pairs at 2.55 Å, 2/3 at 3.98 Å and 2/3 at 5.98 Å", "energy_meV_per_magnetic_atom": -21}, {"order": "parallel spins", "energy_meV_per_magnetic_atom": 0}]}, "ground_state": {"method": "r²SCAN", "program": "dft", "energy_above_hull_meV_per_atom": 21}, "notes_on_the_results": {"notes": ["By their coarse meshes of k-points, the list's energies can be several meV off.", "Another structure of this formula, one built by analogy with a form of MoFeP, in space group Pnma, lies 12 meV per atom below the crystal.", "Spins are parallel out to 3.64 Å, and opposed in 2/3 of the Mn–Mn pairs at 4.00 Å and in none at 4.47 Å. The spins form (100) layers 1.3 to 2.6 Å apart, three up and three down.", "This is the lowest state found from 15 collinear starts. The list's distances and energies, per Mn, are from rougher runs with fewer k-points, on the structure relaxed from parallel spins. With the two compared states relaxed and with the full k-points, this state lies 112 meV per Mn below parallel spins. The list leaves out further states, from +17.4 up.", "By our own fit to the orders' energies, the couplings compete. So a non-collinear order, which this search leaves out, is likely to be lower.", "In its magnetic order, a distortion strains the crystal by up to 0.4% and shifts atoms by up to 0.02 Å, which is averaged out in the structure that is given."]}}